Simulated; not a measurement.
{"formula": "K2RaPtO4", "space_group": "I-4m2", "property": "relaxed structure and formation energy", "method": {"name": "r²SCAN", "program": "our DFT code", "known_error": "On oxides and halides in our tests, it missed measured formation enthalpies by 0.07 eV per atom and volumes by 1% on average."}, "notes": ["A learned potential took the relaxation's first steps, and DFT finished it. No distortion of lower symmetry was looked for, except any that an order of spins or orbitals brings, so the crystal may be unstable against one.", "The values with spin–orbit coupling rest on a further run, with no atom moved and the spins started along c. All the others leave it out. In our tests on six compounds, our DFT code and VASP differed by 0.01 eV per atom on average in the coupling's effect on the formation energy.", "The hull is built from a list of measured and predicted phases of these elements, in the same method. Most of those were relaxed by a learned potential and then loosely by DFT, which in a few left the potential's cell as it was.", "In our tests the cohesive energies of 22 transition metals missed by 0.4 eV per atom on average, and a compound carries its elements' errors in proportion.", "A label such as K1 counts that element's sites, in the structure's order.", "The formation energy is relative to bcc K, bcc Ra, fcc Pt and O₂ molecules.", "Our list of phases has no other structure of this formula, so none was compared.", "Nearly all the compounds of Ra from which the hull is built are copies of like elements' compounds, so a missing competing phase is likelier than usual.", "Radium has no stable isotope, so this crystal is radioactive.", "Its two gaps alone don't show whether spin–orbit coupling has inverted the bands.", "Without a U, r²SCAN can turn an insulating oxide or halide with moments into a metal.", "The magnetic orders were compared without spin–orbit coupling, which is strong on Pt, and can change which is lowest.", "r²SCAN can give a metal moments that are too large, or that the real one lacks, and can choose the wrong order."], "caution": "Some of these results are doubtful; see the notes after them.", "values": {"formation_energy_eV_per_atom": -1.587, "energy_above_hull_meV_per_atom": 0, "cohesive_energy_eV_per_atom": 4.11, "band_gap_eV": 0.0, "states_at_fermi_level_per_eV_per_atom": 0.29, "unenhanced_sommerfeld_coefficient_mJ_per_K2_per_mol_of_atoms": 0.69, "density_g_per_cm3": 6.43, "volume_Å3_per_atom": 18.18, "magnetic_order": "antiferromagnetic", "kind_of_order_is_decided_in_this_method": false, "net_moment_μB_per_formula_unit": 0.0, "formation_energy_with_spin_orbit_eV_per_atom": -1.6, "band_gap_with_spin_orbit_eV": 0.2, "dimensions_of_bonding": 3, "is_polar": false, "nearest_neighbours_Å": {"Pt–O": 1.93, "K–O": 2.56, "Ra–O": 2.9}, "neighbours": {"K1": "8 O at 2.90 Å [distorted KO₈ cube]", "K2": "4 O at 2.56 Å [KO₄ square]", "Ra": "8 O at 2.90 Å [distorted RaO₈ cube]", "Pt": "4 O at 1.93 Å [PtO₄ square]", "O": "1 Pt at 1.93 Å, 3 K (1 at 2.56 and 2 at 2.90 Å) and 2 Ra at 2.90 Å"}, "shortest_distances_of_other_pairs_Å": {"K–Ra": 3.6, "K–Pt": 3.6, "K–K": 3.65, "Ra–Pt": 3.65}, "lowest_mixture_of_other_formulas": [{"formula": "K4PtO4", "space_group": "C2/m", "share_of_atoms": 0.45, "formation_energy_eV_per_atom": -1.273, "structure_is_by_analogy": true}, {"formula": "Ra5Pt2O9", "space_group": "P321", "share_of_atoms": 0.4, "formation_energy_eV_per_atom": -2.054, "structure_is_by_analogy": true}, {"formula": "K2PtO3", "space_group": "P6_3/mcm", "share_of_atoms": 0.15, "formation_energy_eV_per_atom": -1.233, "structure_is_by_analogy": true}], "energy_above_that_mixture_meV_per_atom": -8}, "structure": {"cell": {"a": 6.353, "c": 7.205}, "sites": [["K", "2a", 0, 0, 0], ["K", "2c", 0, 0.5, 0.25], ["Ra", "2b", 0, 0, 0.5], ["Pt", "2d", 0, 0.5, 0.75], ["O", "8h", 0.2852, 0.7852, 0.25]], "relaxed_in": "r²SCAN", "before_relaxation": {"source": "a guess, made by putting other elements into another crystal's structure, with its cell estimated from like compounds, by learned potentials and a fit to DFT's volumes", "space_group": "I-4m2", "cell": {"a": 6.338, "c": 7.047}, "sites": [["K", "2a", 0, 0, 0], ["K", "2c", 0, 0.5, 0.25], ["Ra", "2b", 0, 0, 0.5], ["Pt", "2d", 0, 0.5, 0.75], ["O", "8h", 0.2822, 0.7822, 0.25]]}}, "notes_on_the_results": {"notes": ["The states at the Fermi level are averaged over about 0.1 eV. Its bands overlap so little that this average may be what gives it most of them, so they and the Sommerfeld coefficient are only rough.", "Through its 8 O, Ra shares edges with 4 Pt, and corners with 8 Ra. Through its 4 O, Pt shares edges with 4 Ra. That count leaves out K.", "The relaxed crystal is itself among the listed phases, one built by analogy with a form of K₂BaPtO₄.", "The magnetic order is undecided, since the lowest states are too close to rank with confidence.", "In its magnetic order, a distortion strains the crystal by up to 1.3% and shifts atoms by up to 0.02 Å, which is averaged out in the structure that is given. Before that averaging, Pt has 4 O (2 at 1.88 and 2 at 1.98 Å).", "Any gap is under 0.05 eV, as the valence and conduction bands touch or nearly do."]}, "run_times": {"relaxation_and_ground_state": ["The learned potential PET-MAD, first guess at the structure, which DFT may not use (8 atoms): 8 s on 4 vCPUs (Intel Xeon).", "Our DFT code, r²SCAN single point, 11 runs: from 5 s (8 atoms, 5×5×5 k-mesh, light settings) to 66 s (16 atoms, 64 k-points, spin-polarised, light settings) on 4 vCPUs (AMD EPYC), summing to 4.4 min.", "Our DFT code, r²SCAN single point, 10 runs (spin-polarised): from 13 s (32 atoms, 32 k-points, light settings) to 7.7 min (32 atoms, 256 k-points) on 16 vCPUs, summing to 17 min.", "Our DFT code, r²SCAN relaxation, 5 runs (spin-polarised): from 29 s (8 atoms, 7×7×7 k-mesh, 5 steps) to 12 min (16 atoms, 512 k-points, 6 steps) on 16 vCPUs, summing to 24 min.", "Our DFT code, r²SCAN single point with band energies, 3 runs (16 atoms, 512 k-points, spin-polarised): from 79 s (bands at 25 k-points) to 3.4 min (bands at 141 k-points) on 16 vCPUs, summing to 7.9 min.", "Our DFT code, r²SCAN single point with density of states (16 atoms, 64 k-points, 512-point k-mesh for the density of states, spin-polarised): 30 s on 16 vCPUs (AMD EPYC).", "Our DFT code, r²SCAN+SOC single point with density of states (16 atoms, 64 k-points, 512-point k-mesh for the density of states): 3.7 min on 16 vCPUs (AMD EPYC).", "Our DFT code, r²SCAN+SOC single point with band energies, 2 runs (16 atoms, 64 k-points): 4.8 min (bands at 16 k-points) and 6.6 min (with a search for the band edges over many further k-points) on 16 vCPUs.", "Together these used 18 vCPU-hours."]}}